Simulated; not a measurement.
{"formula": "BaMg2MnSe4", "space_group": "Cmcm", "property": "refractive index and optical absorption", "method": {"name": "r²SCAN+rVV10 by independent particles, moved to HSE06's gap, without excitons, local fields, phonons or spin–orbit coupling", "program": "dft", "known_error": "We have no test on magnets, and in our tests on 54 other crystals with direct gaps over 1.2 eV, it missed the refractive index measured below the gap by 3% on average."}, "notes": ["In a magnet one shift for all transitions is crude, and those within an ion's own shell, which colour many such crystals, are missing. Its magnetic order, with its orbitals, has less symmetry than the given structure, and so adds to any difference between polarisations. Domains, or warmth, would average that part out.", "The onsets share the error of HSE06's gap. In our tests on eight chalcogenides of divalent manganese, HSE06 missed the measured gap by 0.3 eV on average, and was about 1 eV too narrow in the one oxide.", "The remaining notes are on the crystal's structure and ground state.", "Without a U, the gap in r²SCAN+rVV10 of a compound with moments on an open d shell can be several times too narrow.", "r²SCAN+rVV10 can choose the wrong magnetic order, or give one to a crystal that really has none."], "caution": "Some of these results are doubtful; see the notes after them.", "structure": {"cell": {"a": 4.092, "b": 13.781, "c": 13.846}, "sites": [["Ba", "4c", 0, 0.1216, 0.25], ["Mg", "8f", 0, 0.3746, 0.0499], ["Mn", "4c", 0, 0.8447, 0.25], ["Se", "4a", 0, 0, 0], ["Se", "4c", 0, 0.4431, 0.25], ["Se", "8f", 0, 0.2594, 0.607]], "relaxed_in": "r²SCAN+rVV10", "starting_structure": "a calculated one from the Alexandria database"}, "values": {"refractive_index_at_long_wavelengths": 2.41, "electronic_permittivity": 5.81, "refractive_index_at_589_nm": 2.56, "refractive_index_at_589_nm_by_polarisation": {"along a": 2.57, "along b": 2.54, "along c": 2.56}, "birefringence_at_long_wavelengths": 0.026, "birefringence_at_589_nm": 0.035, "abbe_number": null, "onset_of_direct_absorption_at_1_per_μm_eV": 3.06, "onset_above_band_gap_eV": 0.51, "onset_of_direct_absorption_at_10_per_μm_eV": 3.52, "direct_absorption_at_589_nm_per_μm": 0, "efficiency_of_an_ideal_solar_cell_0.5_μm_thick_by_direct_absorption_percent": 3.9}, "ground_state": {"method": "r²SCAN+rVV10", "program": "dft", "energy_above_hull_meV_per_atom": 83, "magnetic_order": "antiferromagnetic"}, "notes_on_the_results": {"notes": ["Every transition is moved up by 0.74 eV, which makes the least direct gap 2.70 eV, as in HSE06. The band gap in HSE06 is 2.54 eV, and without phonons nothing is absorbed between the two.", "The transition across r²SCAN+rVV10's least direct gap is forbidden or nearly so: its Kane energy 2|p|²/m is under 0.01 eV. The first transition at that point whose mean Kane energy is 1 eV or more lies 1.36 eV higher.", "Direct absorption that is under 1 per μm, but can still matter in a thick piece, begins at the least direct gap of 2.70 eV.", "Some polarisation reaches 1 per μm at 3.03 eV, and at 3.21 eV all of them do, a spread of 0.18 eV. By axis, it is first reached at 3.03 eV along a, 3.19 eV along b and 3.08 eV along c.", "Up to 10 eV, the mean ε₂, smoothed by 0.1 eV, has a peak of 8.6 at 6.1 eV.", "The mean index rises by 0.1301 from 656 to 486 nm, for an Abbe number of 12.0, which doesn't count, since the crystal absorbs at or near those wavelengths.", "Sunlight (AM1.5G) offers 5.7 mA/cm² above the band gap of 2.54 eV, of which a film 500 nm thick on a mirror, with no reflection at its front, absorbs 1.9 by direct transitions. With only the radiative loss of a perfect absorber with that gap, a film's efficiency would be 3.9%.", "The order of its spins splits polarisations that the given structure makes alike, so the spread of the onsets is unsure, and the birefringence may owe something to that order."]}, "run_times": {"this_property": ["HSE06 single point with band energies (32 atoms, 12 k-points, bands at 6 k-points, spin-polarised): 77 s on 32 vCPUs (AMD EPYC).", "r²SCAN+rVV10 single point with independent-particle optics (32 atoms, 48 k-points, 401 bands, k·p interpolation between the k-points, spin-polarised): 4.0 min on 16 vCPUs (AMD EPYC).", "r²SCAN+rVV10 single point with independent-particle optics (32 atoms, 48 k-points, 1 k-point for the optics, 95 empty bands, spin-polarised): 1.8 min on 16 vCPUs (AMD EPYC).", "Together these used 2.2 vCPU-hours."]}}